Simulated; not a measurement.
{"formula": "Fe2NiSi", "space_group": "F-43m", "property": "phonon spectrum", "method": {"name": "harmonic phonons by finite displacements in r²SCAN", "program": "The DFT code for the forces and phonopy 4.13 for the interpolation, with our own scripts for the force constants and sums", "known_error": "In our tests on crystals that r²SCAN makes magnetic metals, the highest optical frequency at Γ, without any longitudinal shift, was typically 4% from the measured one and at worst 19% (12 crystals), but it gave a stable ferromagnet (hcp Co) a large imaginary mode in two programs."}, "notes": ["The force constants are from frozen waves at 6 distinct wavevectors, on a superlattice that is at least 11 Å across.", "The electrons are smeared by 0.15 eV, which weakens any anomaly that comes from the Fermi surface.", "The sums over the modes are given whether or not the crystal survives to each temperature, and leave out anharmonicity, thermal expansion, the electrons' part and the spins' part.", "The k-points can move a metal's low modes far: in our tests a denser mesh raised one by half in one metal, and made a large imaginary one real in another.", "An instability that the Fermi surface causes between the calculated wavevectors could be missed, as could a weak one to a uniform strain.", "The Debye temperature is that of a Debye spectrum with the same mean frequency, and can lie far from the usual one, which rests on the sound waves.", "The dispersion's lines are in the reciprocal axes of the conventional cell, and run from Γ up to the wave that doubles the primitive cell. A point with * is interpolated, which is least sure for the lowest branches, and can make a real mode imaginary.", "The remaining notes are on the crystal's structure and ground state.", "r²SCAN puts the magnetic metals Cr, Fe and Co too low in energy beside many of their compounds, so one that has been made can seem unstable, most of all where that element is among its competing phases.", "r²SCAN can give a metal moments that are too large, or that the real one lacks, and can choose the wrong order."], "values": {"has_imaginary_modes": false, "highest_frequency_cm-1": 348, "optical_frequencies_at_gamma_cm-1": [248, 248, 248, 274, 274, 274, 326, 326, 326], "frequencies_at_zone_boundary_cm-1": {"L": [138, 138, 182, 182, 199, 241, 279, 288, 288, 309, 327, 327], "X": [148, 148, 195, 201, 201, 237, 258, 258, 273, 333, 346, 346]}, "dispersion_cm-1": {"(ζ, 0, 0)": {"ζ = 0": [0, 0, 0, 248, 248, 248, 274, 274, 274, 326, 326, 326], "ζ = 1/4*": [64, 64, 88, 229, 229, 242, 272, 284, 284, 328, 328, 334], "ζ = 1/2": [118, 118, 164, 202, 202, 227, 265, 284, 284, 335, 335, 347], "ζ = 3/4*": [149, 149, 190, 190, 199, 232, 258, 270, 270, 342, 342, 344], "ζ = 1": [148, 148, 195, 201, 201, 237, 258, 258, 273, 333, 346, 346]}, "(ζ, ζ, 0)": {"ζ = 0": [0, 0, 0, 248, 248, 248, 274, 274, 274, 326, 326, 326], "ζ = 1/4*": [59, 88, 135, 215, 220, 242, 274, 285, 287, 328, 330, 333], "ζ = 1/2": [101, 150, 182, 189, 224, 235, 267, 272, 292, 323, 332, 333], "ζ = 3/4*": [135, 171, 187, 195, 207, 225, 248, 260, 298, 328, 340, 341], "ζ = 1": [148, 148, 195, 201, 201, 237, 258, 258, 273, 333, 346, 346]}, "(ζ, ζ, ζ)": {"ζ = 0": [0, 0, 0, 248, 248, 248, 274, 274, 274, 326, 326, 326], "ζ = 1/8*": [45, 45, 88, 229, 240, 240, 278, 278, 283, 328, 328, 330], "ζ = 1/4*": [84, 84, 162, 210, 223, 223, 284, 284, 286, 329, 329, 329], "ζ = 3/8*": [118, 118, 193, 199, 199, 226, 281, 287, 287, 318, 328, 328], "ζ = 1/2": [138, 138, 182, 182, 199, 241, 279, 288, 288, 309, 327, 327]}}, "density_of_states": {"bin_width_cm-1": 20, "percent_of_modes": [0, 0, 0, 1, 1, 2, 5, 6, 3, 14, 8, 9, 5, 10, 10, 2, 20, 4]}, "mean_frequency_cm-1": 242, "mean_frequency_by_element_cm-1": {"Fe": 237, "Ni": 199, "Si": 294}, "debye_temperature_of_the_mean_frequency_K": 464, "widest_gap_cm-1": 0, "zero_point_energy_meV_per_atom": 44.9, "vibrational_free_energy_meV_per_atom": {"50 K": 45, "100 K": 43, "200 K": 33, "298 K": 12, "600 K": -91, "1000 K": -286}, "vibrational_entropy_J_per_K_mol_atoms": {"50 K": 0.8, "100 K": 5.1, "200 K": 15.6, "298 K": 24.0, "600 K": 40.3, "1000 K": 52.8}, "isochoric_heat_capacity_J_per_K_mol_atoms": {"50 K": 2.6, "100 K": 10.5, "200 K": 19.3, "298 K": 22.1, "600 K": 24.2, "1000 K": 24.7}, "isochoric_specific_heat_at_298_K_J_per_g_K": 0.446, "mean_on_site_force_constant_N_per_m": {"Fe": 200, "Ni": 149, "Si": 149}, "rms_displacement_along_one_axis_at_298_K_Å": {"Fe": 0.062, "Ni": 0.068, "Si": 0.068}, "rms_displacement_along_one_axis_at_0_K_Å": {"Fe": 0.038, "Ni": 0.04, "Si": 0.047}}, "structure": {"cell": {"a": 5.624}, "sites": [["Fe", "4a", 0, 0, 0], ["Fe", "4c", 0.25, 0.25, 0.25], ["Ni", "4b", 0.5, 0.5, 0.5], ["Si", "4d", 0.75, 0.75, 0.75]], "relaxed_in": "r²SCAN", "starting_structure": "a calculated one from the Materials Cloud three-dimensional crystals database, as copied in the data set Massive Atomic Diversity"}, "ground_state": {"method": "r²SCAN", "program": "dft", "energy_above_hull_meV_per_atom": 13, "magnetic_order": "ferromagnetic"}, "notes_on_the_results": {"notes": ["The zone's boundary is listed only where a wave doubles the cell. The softest mode there has 63% of its kinetic energy on Fe and 37% on Ni, and moves the atoms mostly across the wavevector.", "The spectrum has no gap wider than 6 cm⁻¹.", "The forces are those of its calculated ferromagnetic order at 0 K."]}, "run_times": {"this_property": ["r²SCAN single point (4 atoms, 3,456 k-points, spin-polarised): 19 s on 4 vCPUs (AMD EPYC).", "r²SCAN single point, 18 runs (spin-polarised): from 37 s (4 atoms, 3,456 k-points) to 3.1 min (16 atoms, 864 k-points) on 16 vCPUs (AMD EPYC), summing to 32 min.", "phonopy, phonon spectrum and thermal properties from given force constants (4 atoms): 2 s on 4 vCPUs (Intel Xeon).", "phonopy, phonon density of states from given force constants (4 atoms): 1 s on 4 vCPUs (Intel Xeon).", "phonopy, phonon dispersion from given force constants (4 atoms): 3 s on 4 vCPUs (Intel Xeon).", "Together these used 8.6 vCPU-hours."]}}